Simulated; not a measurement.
{"material": "amorphous PScO₄ on GaN", "family": "amorphous insulators on GaN and silicon carbide", "design": {"channel": "GaN", "host": "P", "guest": "Sc", "share": 0.5, "nitrogen": 0}, "what": "one cell of amorphous PScO₄", "formula": "Sc18O72P18", "method": "Quenched from the melt with the learned potential PET-MAD, which also gave the vibrations, and relaxed with its cell in r²SCAN (our DFT code). The gap with vibrations is from one snapshot, so its difference from the gap at rest is noisy. A gap is at Γ. It passes over one filled level for every 20 anions, and up to as many empty ones that are spread over fewer than ten atoms. The optical permittivity is from r²SCAN in VASP.", "check_against_measurements": {"summary": "Barriers for holes were compared with 18 photoemission values from three groups, mostly of simple oxides on GaN. A change of insulator within one group's values was 0.63 eV off, against 1.03 eV for predicting no change, but among the metal oxides alone it was hardly better than predicting no change. Barriers for electrons failed the same check (1.6 eV off, no better than no change), and oxynitrides, the interface's own dipole and the other properties are unchecked.", "properties": {"barrier for holes": {"bar": "missed, with an error in a change of 0.63 eV, where 0.5 was allowed and predicting no change gives 1.03", "least_change_taken_as_resolved": "0.65 eV"}}, "failed": {"barrier for electrons": "an error in a change of 1.63 eV, against a bar of 0.50 and 1.60 for predicting no change"}}, "known_limit": "Against 12 measured cases on GaN and SiC, ten of this method's conduction edges were within about 0.8 eV, as often high as low. MgO's was about 3 eV too low, and that of an oxide of Al and Ti 1.5 eV too high. So a change in the barrier for electrons between insulators was no better than predicting none.", "caveats": ["By our own rule, a cell is partly crystallised if its cations' strongest Bragg peak is over half a perfect crystal's. Glassy ones have 0.15 to 0.4 of it, and some lie between.", "The hybrid's gaps of these glasses can miss those of real films by about 2 eV either way. Silica's is 9.9 eV against a measured 8.9 (Afanas'ev and Stesmans, 2000), and MgO's barriers on GaN are 2.3 eV for holes and 0.1 for electrons, against a measured 1.2 and 2.8 (Supardan and colleagues, 2019)."], "quench_ps": 13.8, "partly_crystallised": false, "density_g_cm3": 2.528, "optical_permittivity_zz": 2.618, "gap_ev": {"r2scan": 4.958, "hse06": 6.232, "dielectric_dependent_pbe0": 8.439, "dielectric_dependent_pbe0_with_vibrations": 8.244}, "cations": {"P": {"anions_around": 4.0, "median_bond_angstrom": 1.534}, "Sc": {"anions_around": 5.722, "median_bond_angstrom": 2.095}}, "largest_force_left_ev_angstrom": 0.045, "structure_from_learned_potential": {"lattice_angstrom": [[11.88, 0.0, 0.0], [0.0, 11.88, 0.0], [0.0, 0.0, 11.88]], "sites_fractional": [["O", 0.514, 0.3611, 0.7202], ["P", 0.9112, 0.0293, 0.24], ["O", 0.9394, 0.7577, 0.6956], ["O", 0.9916, 0.1103, 0.8806], ["Sc", 0.4013, 0.3502, 0.0515], ["P", 0.7115, 0.0184, 0.379], ["O", 0.9197, 0.1983, 0.6553], ["O", 0.9938, 0.9844, 0.3242], ["P", 0.323, 0.8843, 0.5168], ["O", 0.7745, 0.5818, 0.6097], ["O", 0.7871, 0.994, 0.2706], ["O", 0.5637, 0.3127, 0.0315], ["Sc", 0.6384, 0.5475, 0.2714], ["O", 0.7452, 0.637, 0.1803], ["O", 0.948, 0.4105, 0.6568], ["O", 0.903, 0.1624, 0.2528], ["P", 0.4149, 0.6322, 0.1224], ["P", 0.6619, 0.2935, 0.1132], ["O", 0.4945, 0.7839, 0.7864], ["O", 0.5744, 0.6742, 0.3993], ["O", 0.6333, 0.1841, 0.1792], ["O", 0.2351, 0.9259, 0.4332], ["O", 0.7798, 0.7402, 0.4704], ["O", 0.0425, 0.7274, 0.9179], ["O", 0.1147, 0.9634, 0.97], ["P", 0.3598, 0.1162, 0.5149], ["Sc", 0.9445, 0.5772, 0.6683], ["O", 0.2311, 0.1416, 0.5232], ["O", 0.3006, 0.6062, 0.4859], ["O", 0.2225, 0.6933, 0.8236], ["O", 0.4109, 0.5101, 0.0836], ["O", 0.9525, 0.6252, 0.2125], ["O", 0.6297, 0.8176, 0.6285], ["Sc", 0.5457, 0.1655, 0.3167], ["Sc", 0.9387, 0.4593, 0.9103], ["Sc", 0.8498, 0.187, 0.9234], ["O", 0.699, 0.1426, 0.4011], ["O", 0.1254, 0.6121, 0.3726], ["O", 0.0202, 0.9092, 0.5491], ["O", 0.7266, 0.1144, 0.8427], ["Sc", 0.0963, 0.0238, 0.4568], ["O", 0.1117, 0.7937, 0.1663], ["P", 0.61, 0.8271, 0.7554], ["O", 0.3319, 0.3581, 0.4211], ["O", 0.8718, 0.5826, 0.8215], ["O", 0.2353, 0.3307, 0.0932], ["O", 0.7563, 0.5351, 0.3953], ["O", 0.4211, 0.5291, 0.8033], ["Sc", 0.0166, 0.8557, 0.0557], ["P", 0.9954, 0.243, 0.3063], ["O", 0.7963, 0.9779, 0.6956], ["Sc", 0.2449, 0.325, 0.5575], ["Sc", 0.8616, 0.866, 0.5873], ["P", 0.1157, 0.3579, 0.1243], ["O", 0.4734, 0.489, 0.3385], ["O", 0.8664, 0.323, 0.8241], ["Sc", 0.388, 0.6791, 0.8565], ["Sc", 0.4147, 0.6562, 0.3681], ["O", 0.4014, 0.1092, 0.3947], ["P", 0.8003, 0.6118, 0.4891], ["O", 0.3197, 0.6533, 0.2131], ["O", 0.9372, 0.3521, 0.3304], ["Sc", 0.6117, 0.8168, 0.4617], ["Sc", 0.8692, 0.745, 0.8613], ["O", 0.3823, 0.9952, 0.5693], ["O", 0.4402, 0.299, 0.2475], ["O", 0.7504, 0.3283, 0.6427], ["Sc", 0.1471, 0.6437, 0.184], ["P", 0.8721, 0.3091, 0.6858], ["O", 0.6709, 0.3952, 0.1939], ["O", 0.0495, 0.1875, 0.4055], ["P", 0.6977, 0.0465, 0.7385], ["O", 0.5188, 0.6556, 0.1938], ["O", 0.2708, 0.826, 0.6161], ["O", 0.6048, 0.9584, 0.7825], ["Sc", 0.5965, 0.2741, 0.6061], ["P", 0.1335, 0.6367, 0.9016], ["O", 0.5407, 0.3085, 0.4271], ["P", 0.8573, 0.6326, 0.1208], ["P", 0.1743, 0.5826, 0.4921], ["P", 0.0329, 0.9885, 0.8734], ["O", 0.8722, 0.7415, 0.0512], ["O", 0.9309, 0.5945, 0.4807], ["O", 0.7726, 0.2708, 0.0492], ["O", 0.6368, 0.1161, 0.6505], ["P", 0.4058, 0.4032, 0.7765], ["O", 0.3783, 0.3407, 0.8852], ["O", 0.1456, 0.4562, 0.5087], ["Sc", 0.105, 0.8145, 0.6692], ["O", 0.705, 0.7762, 0.8225], ["O", 0.4153, 0.205, 0.5866], ["O", 0.4058, 0.7092, 0.0209], ["O", 0.9286, 0.9978, 0.1207], ["P", 0.4429, 0.3657, 0.3587], ["O", 0.9279, 0.9107, 0.8958], ["O", 0.0838, 0.5337, 0.8407], ["O", 0.8694, 0.529, 0.0464], ["O", 0.0881, 0.9555, 0.7615], ["O", 0.7591, 0.9487, 0.4734], ["O", 0.4181, 0.8182, 0.4589], ["O", 0.1807, 0.6026, 0.0161], ["Sc", 0.982, 0.5147, 0.3384], ["O", 0.116, 0.6474, 0.5888], ["O", 0.3057, 0.3897, 0.6936], ["O", 0.1044, 0.4605, 0.203], ["O", 0.0332, 0.3571, 0.0276], ["O", 0.5959, 0.9686, 0.35], ["O", 0.0834, 0.2531, 0.2084]]}, "structure_after_r2scan": {"lattice_angstrom": [[11.653, 0.126, -0.066], [0.126, 12.155, -0.714], [-0.066, -0.714, 11.725]], "sites_fractional": [["O", 0.5265, 0.3648, 0.6988], ["P", 0.9087, 0.0435, 0.2786], ["O", 0.9425, 0.759, 0.6984], ["O", 0.0056, 0.0992, 0.9202], ["Sc", 0.402, 0.3404, 0.0252], ["P", 0.7078, 0.0184, 0.4181], ["O", 0.991, 0.1956, 0.6135], ["O", 0.9853, 0.0157, 0.3744], ["P", 0.3088, 0.8899, 0.5109], ["O", 0.7741, 0.5794, 0.5887], ["O", 0.7791, 0.0242, 0.304], ["O", 0.5658, 0.2881, 0.0288], ["Sc", 0.631, 0.5477, 0.2621], ["O", 0.7296, 0.607, 0.1432], ["O", 0.9608, 0.4039, 0.6573], ["O", 0.9124, 0.1732, 0.2755], ["P", 0.4131, 0.6187, 0.116], ["P", 0.6627, 0.2847, 0.1188], ["O", 0.4845, 0.805, 0.8198], ["O", 0.5648, 0.6566, 0.4102], ["O", 0.6448, 0.1821, 0.1827], ["O", 0.2102, 0.9351, 0.4457], ["O", 0.7646, 0.7551, 0.4885], ["O", 0.0368, 0.7199, 0.9256], ["O", 0.1141, 0.9526, 0.0163], ["P", 0.3705, 0.1108, 0.5075], ["Sc", 0.9557, 0.5802, 0.6509], ["O", 0.2438, 0.1503, 0.532], ["O", 0.2983, 0.5959, 0.4803], ["O", 0.2214, 0.701, 0.8253], ["O", 0.4311, 0.4981, 0.0677], ["O", 0.9371, 0.6314, 0.1995], ["O", 0.5909, 0.8398, 0.6452], ["Sc", 0.5333, 0.1684, 0.3047], ["Sc", 0.9468, 0.4599, 0.8618], ["Sc", 0.8842, 0.2121, 0.9411], ["O", 0.6493, 0.1328, 0.44], ["O", 0.1216, 0.612, 0.3623], ["O", 0.0256, 0.9252, 0.5849], ["O", 0.7476, 0.1204, 0.8881], ["Sc", 0.0818, 0.0543, 0.5144], ["O", 0.1081, 0.7812, 0.1763], ["P", 0.5961, 0.8443, 0.7755], ["O", 0.3167, 0.3594, 0.4051], ["O", 0.8707, 0.585, 0.7993], ["O", 0.2282, 0.3307, 0.0685], ["O", 0.7753, 0.5623, 0.3656], ["O", 0.4126, 0.5283, 0.7836], ["Sc", 0.0064, 0.8464, 0.0779], ["P", 0.0085, 0.2635, 0.3014], ["O", 0.797, 0.9722, 0.731], ["Sc", 0.2122, 0.3286, 0.5251], ["Sc", 0.8671, 0.8761, 0.6031], ["P", 0.104, 0.3512, 0.0993], ["O", 0.4578, 0.4809, 0.3197], ["O", 0.8941, 0.2939, 0.7973], ["Sc", 0.3902, 0.6794, 0.8526], ["Sc", 0.4021, 0.6448, 0.3617], ["O", 0.3981, 0.0969, 0.3806], ["P", 0.8006, 0.6306, 0.4825], ["O", 0.3097, 0.6297, 0.2009], ["O", 0.941, 0.3696, 0.3272], ["Sc", 0.5854, 0.8055, 0.4772], ["Sc", 0.8647, 0.7483, 0.8576], ["O", 0.3866, 0.9938, 0.5555], ["O", 0.426, 0.2847, 0.2289], ["O", 0.7882, 0.2802, 0.6076], ["Sc", 0.1369, 0.632, 0.1699], ["P", 0.9073, 0.2885, 0.6611], ["O", 0.6561, 0.39, 0.2048], ["O", 0.0897, 0.2348, 0.3939], ["P", 0.7036, 0.0512, 0.7828], ["O", 0.5088, 0.656, 0.2016], ["O", 0.2735, 0.8395, 0.616], ["O", 0.6061, 0.9721, 0.8241], ["Sc", 0.6129, 0.244, 0.6034], ["P", 0.1337, 0.6372, 0.8901], ["O", 0.5283, 0.3131, 0.4113], ["P", 0.8474, 0.625, 0.098], ["P", 0.1691, 0.5858, 0.4817], ["P", 0.0415, 0.9772, 0.9132], ["O", 0.8526, 0.7354, 0.0455], ["O", 0.9342, 0.6269, 0.4774], ["O", 0.7827, 0.2784, 0.0665], ["O", 0.646, 0.1198, 0.6985], ["P", 0.4089, 0.4013, 0.7492], ["O", 0.3858, 0.3456, 0.8575], ["O", 0.1237, 0.4697, 0.4961], ["Sc", 0.1138, 0.8183, 0.6806], ["O", 0.699, 0.7822, 0.8166], ["O", 0.4507, 0.1843, 0.5792], ["O", 0.4025, 0.6929, 0.0218], ["O", 0.9279, 0.9848, 0.1632], ["P", 0.4298, 0.3638, 0.3425], ["O", 0.9313, 0.9064, 0.9184], ["O", 0.088, 0.5413, 0.8042], ["O", 0.8873, 0.5277, 0.0125], ["O", 0.1084, 0.9425, 0.8037], ["O", 0.7889, 0.9903, 0.5095], ["O", 0.3953, 0.8121, 0.4392], ["O", 0.1816, 0.5904, 0.9958], ["Sc", 0.964, 0.5307, 0.3217], ["O", 0.1197, 0.6587, 0.5864], ["O", 0.3095, 0.3763, 0.662], ["O", 0.0831, 0.4598, 0.1773], ["O", 0.0219, 0.337, 0.9964], ["O", 0.6182, 0.9319, 0.3835], ["O", 0.0704, 0.2572, 0.1813]]}, "run_times": ["r²SCAN and HSE06 on the channel's crystal in our DFT code (4 atoms): 11 s on 16 vCPUs (Intel Xeon).", "melt, quench and vibrations of the glass with PET-MAD, 6 runs (108 atoms): 1,776 to 3,409 s each on 4 vCPUs (AMD EPYC).", "r²SCAN relaxation of the glass in our DFT code, 6 runs (108 atoms): 344 to 529 s each on 16 vCPUs (AMD EPYC, Intel Xeon).", "levels of the glass in our DFT code, once with HSE06 and twice with dielectric-dependent PBE0, 6 runs (108 atoms): 253 to 721 s each on 16 vCPUs (AMD EPYC, Intel Xeon).", "melt and quench of the insulator on the channel with PET-MAD, 10 runs (291 atoms): 1,222 to 1,994 s each on 16 vCPUs (AMD EPYC).", "r²SCAN relaxation of the stack in our DFT code, 10 runs (381 atoms): 354 to 1,267 s each on 16 vCPUs (AMD EPYC, Intel Xeon)."]}